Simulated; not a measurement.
{"formula": "Hg4CdTeSe4", "space_group": "I-4m2", "property": "orbital make-up of the electronic states", "method": {"name": "r²SCAN+rVV10, with Löwdin's projections of the states", "program": "our DFT code", "known_error": "In our tests on 61 crystals, our DFT code and VASP agreed within 0.05 eV on a centre and 1 point on a share nine times in ten, but another choice of orbitals often changes a share by 10 to 60% of itself, and typically moves a centre by 0.1 eV, or by 0.3 for an early metal's d and 0.7 for a metal's p."}, "notes": ["Our DFT code projects the states on free atoms' orbitals, made orthogonal by Löwdin's method, and our own script averages over energy, so counts and shares are approximate.", "A shell's centre is the mean energy of the middle 80% of its filled states, over all its element's atoms, and its marks are the means around their 10% and 90% points. Its count includes its share of the bonds, so a formally empty shell has one too.", "In our tests against measurement (in arXiv:1505.05245 and arXiv:2007.11150), r²SCAN put the d states of Zn and Cd 1.6 to 3.2 eV too high.", "Energies are from the Fermi level, and states are counted down to −17 eV. A shell may have gaps between its marks, so its centre is a mean and needn't be a level. Weight in a distant band can pull a mark far out, and the centre too.", "Densities of states are of both spins, and are converged to about 5%, except beside narrow peaks and in dips. Those at the Fermi level are averaged over about 0.1 eV, so beside a steep edge they take in its tail.", "The rest of the states lies in shells that aren't named, such as most elements' outer s, or in no orbital, as between the atoms. Most metals' empty p shells aren't projected on, so their neighbours' counts and shares take in part of that weight.", "These states are calculated without spin–orbit coupling, which would split Hg 5d, Se 4p and Te 5p."], "caution": "The crystal's structure or ground state is in some doubt; see the notes after the results.", "values": {"filled_shells": {"Hg 5d": {"electrons_per_atom": 10.0, "centre_eV": -6.78, "lower_mark_eV": -7.2, "upper_mark_eV": -5.6}, "Cd 4d": {"electrons_per_atom": 10.0, "centre_eV": -8.41, "lower_mark_eV": -8.6, "upper_mark_eV": -8.2}, "Te 5s": {"electrons_per_atom": 1.9, "centre_eV": -11.17, "lower_mark_eV": -11.6, "upper_mark_eV": -6.4}, "Te 5p": {"electrons_per_atom": 4.8, "centre_eV": -2.3, "lower_mark_eV": -6.2, "upper_mark_eV": -0.5}, "Se 4p": {"electrons_per_atom": 5.0, "centre_eV": -2.61, "lower_mark_eV": -6.1, "upper_mark_eV": -1.0}}, "states_at_the_fermi_level_per_eV_per_atom": 0.006, "mean_states_per_eV_per_atom_in_ranges_from_the_fermi_level": {"−1.5 to 0 eV": 0.52, "−0.3 to 0 eV": 0.14, "0 to 0.3 eV": 0.002, "0 to 1.5 eV": 0.047}, "shares_at_the_fermi_level_percent": {"Te 5p": 44, "Se 4p": 43, "Hg 5d": 10, "the rest": 2}, "states_at_the_fermi_level_per_eV_per_atom_of_its_element": {"Hg 5d": 0.002, "Cd 4d": 0.0, "Te 5s": 0.0, "Te 5p": 0.027, "Se 4p": 0.006}}, "structure": {"cell": {"a": 4.401, "c": 30.958}, "sites": [["Hg", "4e", 0, 0, 0.1942], ["Hg", "4e", 0, 0, 0.4037], ["Cd", "2a", 0, 0, 0], ["Te", "2c", 0, 0.5, 0.25], ["Se", "4f", 0, 0.5, 0.0476], ["Se", "4f", 0, 0.5, 0.6452]], "relaxed_in": "r²SCAN+rVV10", "starting_structure": "a calculated one, made by putting other elements into a structure from the Materials Project or the Crystallography Open Database and relaxing it with the learned potential PET-OMat"}, "ground_state": {"method": "r²SCAN+rVV10", "program": "our DFT code", "energy_above_hull_meV_per_atom": 23, "magnetic_order": "none"}, "notes_on_the_results": {"notes": ["Within 1.5 eV of the Fermi level the density of states, per eV and atom and averaged over about 0.1 eV, is highest (0.96) at the lower end of that range. Within 1.5 eV of the Fermi level it is lowest (0.002) at +0.15 eV.", "The remaining notes are on the crystal's structure and ground state.", "The ground state's bands, in r²SCAN+rVV10, touch or overlap only slightly, and that functional can close a real gap."]}, "run_times": {"this_property": ["Our DFT code, r²SCAN+rVV10 single point with density of states (10 atoms, 8×8×8 k-mesh, 15×15×15 k-mesh for the density of states): 67 s on 16 vCPUs (AMD EPYC)."]}}